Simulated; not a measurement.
{"series": "CH3CH2CH2CH* → CH3CH2CH2C* + H*, on the clean faces of conductors", "what_changes": "the face", "about": "These values are gathered from the members' own records, and the series may have further members that aren't given here. A pair of members is compared in the methods that have both. The methods disagree on it if two put it in opposite orders, each by more than any stated margin, and it's otherwise too close to tell if one is within that margin. Signs are counted likewise. A percentage is null where the mean size is within the margin. Agreement between methods doesn't show that they're right.", "quantities": [{"quantity": "the reaction's energy, in eV", "methods_and_checks": ["Plane-wave PAW DFT. rev-vdW-DF2 made the structures and vibrations, from starts that learned potentials proposed, and r²SCAN+rVV10, optB88-vdW and RPBE are single points on those structures. optB88-vdW is close kin to rev-vdW-DF2, so their agreement shows little, and RPBE has no dispersion, so it binds large fragments too weakly. A star marks what is adsorbed. Each fragment is alone in its cell on a clean face, where a film that grows is crowded and rough. Energies are electronic, with no zero-point energy unless they say so. Against 9 binding energies of H, O and small molecules on Ru, Rh and Ir, derived from measurements, the mean absolute error was 0.33 eV (29% of the mean size) in rev-vdW-DF2, 0.49 (43%) in r²SCAN+rVV10, 0.33 (29%) in optB88-vdW and 0.29 (25%) in RPBE. In rev-vdW-DF2, all of them were too strong. RPBE's error is mostly that of NH₃ and two alkanes, which it binds too weakly or not at all. In rev-vdW-DF2, 7 differences between them of over 0.2 eV (0.61 on average) were 25% off, and 100% had the right sign. So rev-vdW-DF2 missed our pass mark (0.2 eV and 25%, with differences under 50% off and 85% right in sign). Trends between faces are barely tested. No measured case had a halogen, a precursor or a large ligand, or was on Mo or a compound."], "members": [{"member": "Al₃Sc(111)", "rev-vdW-DF2": 0.5, "r²SCAN+rVV10": 0.57, "optB88-vdW": 0.44, "RPBE": 0.61}, {"member": "Al₃Ti(110)", "rev-vdW-DF2": 0.19, "r²SCAN+rVV10": 0.24, "optB88-vdW": 0.19, "RPBE": 0.34}, {"member": "C49-TiSi₂(021)", "rev-vdW-DF2": -0.3, "r²SCAN+rVV10": -0.42, "optB88-vdW": -0.25, "RPBE": -0.23}, {"member": "C54-TiSi₂(111)", "rev-vdW-DF2": 0.08, "r²SCAN+rVV10": 0.1, "optB88-vdW": 0.12, "RPBE": 0.14}, {"member": "C54-TiSi₂(131)", "rev-vdW-DF2": 0.19, "r²SCAN+rVV10": 0.15, "optB88-vdW": 0.15, "RPBE": 0.42}, {"member": "Co(0001)", "rev-vdW-DF2": -0.58, "r²SCAN+rVV10": -0.47, "optB88-vdW": -0.57, "RPBE": -0.49}, {"member": "CoSi(100)", "rev-vdW-DF2": 0.2, "r²SCAN+rVV10": 0.15, "optB88-vdW": 0.2, "RPBE": 0.52}, {"member": "CoSi₂(110)", "rev-vdW-DF2": 0.42, "r²SCAN+rVV10": 0.23, "optB88-vdW": 0.5, "RPBE": 0.29}, {"member": "CoSi₂(111)", "rev-vdW-DF2": 0.67, "r²SCAN+rVV10": 0.6, "optB88-vdW": 0.7, "RPBE": 0.65}, {"member": "CsCl-type RuSi(110)", "rev-vdW-DF2": -0.12, "r²SCAN+rVV10": -0.07, "optB88-vdW": -0.11, "RPBE": -0.13}, {"member": "HfSi(210)", "rev-vdW-DF2": 0.4, "r²SCAN+rVV10": 0.44, "optB88-vdW": 0.4, "RPBE": 0.47}, {"member": "Ir(100)", "rev-vdW-DF2": -0.82, "r²SCAN+rVV10": -0.97, "optB88-vdW": -0.71, "RPBE": -0.61}, {"member": "Ir(111)", "rev-vdW-DF2": -0.87, "r²SCAN+rVV10": -0.94, "optB88-vdW": -0.82, "RPBE": -0.95}, {"member": "Ir(211)", "rev-vdW-DF2": -0.58, "r²SCAN+rVV10": -0.71, "optB88-vdW": -0.45, "RPBE": -0.46}, {"member": "IrAl(110)", "rev-vdW-DF2": -0.48, "r²SCAN+rVV10": -0.57, "optB88-vdW": -0.42, "RPBE": -0.51}, {"member": "Mo(110)", "rev-vdW-DF2": -0.67, "r²SCAN+rVV10": -0.76, "optB88-vdW": -0.69, "RPBE": -0.73}, {"member": "Mo₃Si(110)", "rev-vdW-DF2": 0.2, "r²SCAN+rVV10": 0.24, "optB88-vdW": 0.29, "RPBE": 0.35}, {"member": "NbSi₂(10-12)", "rev-vdW-DF2": -0.21, "r²SCAN+rVV10": -0.22, "optB88-vdW": -0.2, "RPBE": -0.21}, {"member": "Ni(111)", "rev-vdW-DF2": -0.63, "r²SCAN+rVV10": -0.53, "optB88-vdW": -0.61, "RPBE": -0.55}, {"member": "NiAl(110)", "rev-vdW-DF2": -0.34, "r²SCAN+rVV10": -0.42, "optB88-vdW": -0.29, "RPBE": -0.37}, {"member": "NiSi(010)", "rev-vdW-DF2": 0.21, "r²SCAN+rVV10": 0.13, "optB88-vdW": 0.21, "RPBE": 0.32}, {"member": "NiSi(111)", "rev-vdW-DF2": 0.04, "r²SCAN+rVV10": -0.01, "optB88-vdW": 0.05, "RPBE": 0.1}, {"member": "Ni₂Al₃(10-11)", "rev-vdW-DF2": -0.4, "r²SCAN+rVV10": -0.59, "optB88-vdW": -0.43, "RPBE": -0.26}, {"member": "Pt(111)", "rev-vdW-DF2": -0.79, "r²SCAN+rVV10": -0.94, "optB88-vdW": -0.69, "RPBE": -0.68}, {"member": "Rh(100)", "rev-vdW-DF2": -0.81, "r²SCAN+rVV10": -0.87, "optB88-vdW": -0.78, "RPBE": -0.71}, {"member": "Rh(111)", "rev-vdW-DF2": -0.78, "r²SCAN+rVV10": -0.85, "optB88-vdW": -0.75, "RPBE": -0.68}, {"member": "Rh(211)", "rev-vdW-DF2": -0.56, "r²SCAN+rVV10": -0.75, "optB88-vdW": -0.39, "RPBE": -0.15}, {"member": "RhAl(110)", "rev-vdW-DF2": -0.15, "r²SCAN+rVV10": -0.2, "optB88-vdW": -0.06, "RPBE": -0.21}, {"member": "Ru(0001)", "rev-vdW-DF2": -0.73, "r²SCAN+rVV10": -0.8, "optB88-vdW": -0.71, "RPBE": -0.62}, {"member": "Ru(10-11)", "rev-vdW-DF2": -0.96, "r²SCAN+rVV10": -1.08, "optB88-vdW": -0.89, "RPBE": -0.73}, {"member": "Ru(10-15)", "rev-vdW-DF2": -0.71, "r²SCAN+rVV10": -0.81, "optB88-vdW": -0.61, "RPBE": -0.45}, {"member": "RuAl(100)", "rev-vdW-DF2": 0.73, "r²SCAN+rVV10": 0.81, "optB88-vdW": 0.74, "RPBE": 0.88}, {"member": "RuAl(110)", "rev-vdW-DF2": -0.77, "r²SCAN+rVV10": -0.88, "optB88-vdW": -0.76, "RPBE": -0.74}, {"member": "ScSi(010)", "rev-vdW-DF2": -0.19, "r²SCAN+rVV10": -0.17, "optB88-vdW": -0.23, "RPBE": -0.17}, {"member": "TiN(100)", "rev-vdW-DF2": 0.81, "r²SCAN+rVV10": 0.67, "optB88-vdW": 0.74, "RPBE": 0.74}, {"member": "TiSi(210)", "rev-vdW-DF2": 0.39, "r²SCAN+rVV10": 0.39, "optB88-vdW": 0.39, "RPBE": 0.45}, {"member": "W(110)", "rev-vdW-DF2": -0.83, "r²SCAN+rVV10": -0.97, "optB88-vdW": -0.86, "RPBE": -0.94}, {"member": "ZrSi₂(021)", "rev-vdW-DF2": -0.3, "r²SCAN+rVV10": -0.37, "optB88-vdW": -0.23, "RPBE": -0.27}, {"member": "hexagonal MoSi₂(10-11)", "rev-vdW-DF2": 0.18, "r²SCAN+rVV10": 0.22, "optB88-vdW": 0.16, "RPBE": 0.49}, {"member": "tetragonal MoSi₂(110)", "rev-vdW-DF2": -0.44, "r²SCAN+rVV10": -0.52, "optB88-vdW": -0.48, "RPBE": -0.24}, {"member": "tetragonal WSi₂(112)", "rev-vdW-DF2": -0.38, "r²SCAN+rVV10": -0.41, "optB88-vdW": -0.4, "RPBE": -0.24}, {"member": "γ-TiAl(110)", "rev-vdW-DF2": -0.39, "r²SCAN+rVV10": -0.43, "optB88-vdW": -0.41, "RPBE": -0.3}, {"member": "η₂-CuAl(001)", "rev-vdW-DF2": 0.54, "r²SCAN+rVV10": 0.43, "optB88-vdW": 0.54, "RPBE": 0.67}, {"member": "θ-CuAl₂(001)", "rev-vdW-DF2": 0.39, "r²SCAN+rVV10": 0.57, "optB88-vdW": 0.3, "RPBE": 0.4}, {"member": "θ-CuAl₂(101)", "rev-vdW-DF2": 0.41, "r²SCAN+rVV10": 0.32, "optB88-vdW": 0.4, "RPBE": 0.46}], "agreement": {"margin": 0.05, "all methods but RPBE": {"on_each_member's_sign": {"agree": 44, "disagree": 0, "too_close_to_tell": 1}, "on_each_pair's_order": {"agree": 856, "disagree": 23, "too_close_to_tell": 111}}, "all methods": {"on_each_member's_sign": {"agree": 44, "disagree": 0, "too_close_to_tell": 1}, "on_each_pair's_order": {"agree": 806, "disagree": 60, "too_close_to_tell": 124}}, "r²SCAN+rVV10 against rev-vdW-DF2": {"on_each_member's_sign": {"agree": 44, "disagree": 0, "too_close_to_tell": 1}, "on_each_pair's_order": {"agree": 889, "disagree": 6, "too_close_to_tell": 95}, "mean_difference": -0.0496, "mean_absolute_difference_as_percent_of_the_mean_size": 17.9, "mean_absolute_difference_in_changes_between_members_as_percent_of_their_mean_size": 16.4}, "optB88-vdW against rev-vdW-DF2": {"on_each_member's_sign": {"agree": 44, "disagree": 0, "too_close_to_tell": 1}, "on_each_pair's_order": {"agree": 886, "disagree": 2, "too_close_to_tell": 102}, "mean_difference": 0.0213, "mean_absolute_difference_as_percent_of_the_mean_size": 9.1, "mean_absolute_difference_in_changes_between_members_as_percent_of_their_mean_size": 10.4}, "RPBE against rev-vdW-DF2": {"on_each_member's_sign": {"agree": 44, "disagree": 0, "too_close_to_tell": 1}, "on_each_pair's_order": {"agree": 848, "disagree": 27, "too_close_to_tell": 115}, "mean_difference": 0.0869, "mean_absolute_difference_as_percent_of_the_mean_size": 23.9, "mean_absolute_difference_in_changes_between_members_as_percent_of_their_mean_size": 22.0}}}, {"quantity": "the barrier, as the rise from the reactants to the highest of them, the top and the products, in eV", "methods_and_checks": ["Plane-wave PAW DFT. rev-vdW-DF2 made the structures and vibrations, from starts that learned potentials proposed, and r²SCAN+rVV10, optB88-vdW and RPBE are single points on those structures. optB88-vdW is close kin to rev-vdW-DF2, so their agreement shows little, and RPBE has no dispersion, so it binds large fragments too weakly. A star marks what is adsorbed. Each fragment is alone in its cell on a clean face, where a film that grows is crowded and rough. Energies are electronic, with no zero-point energy unless they say so. Against 15 barriers of small molecules on Ru, Rh, Ir and NiAl, derived from measurements (three are those of functionals that match molecular beams, one of them RPBE), the mean absolute error was 0.41 eV (46% of the mean size) in rev-vdW-DF2, 0.50 (55%) in r²SCAN+rVV10, 0.35 (39%) in optB88-vdW and 0.16 (18%) in RPBE. On average rev-vdW-DF2 put the 7 from the gas 0.56 eV (77%) too low, the 5 splittings on the surface 0.29 eV (31%) too low and the 3 recombinations 0.28 eV (22%) too high. In rev-vdW-DF2, 29 differences between them of over 0.2 eV (0.87 on average) were 58% off, and 86% had the right sign. So rev-vdW-DF2 missed our pass mark (0.2 eV and 25%, with differences under 50% off and 85% right in sign). RPBE met it. Trends between faces are barely tested. No measured case had a halogen, a precursor or a large ligand, or was on Mo or a silicide."], "members": [{"member": "Al₃Sc(111)", "rev-vdW-DF2": 1.23, "r²SCAN+rVV10": 1.36, "optB88-vdW": 1.22, "RPBE": 1.29}, {"member": "Al₃Ti(110)", "rev-vdW-DF2": 0.5, "r²SCAN+rVV10": 0.55, "optB88-vdW": 0.55, "RPBE": 0.62}, {"member": "C49-TiSi₂(021)", "rev-vdW-DF2": 0.65, "r²SCAN+rVV10": 0.73, "optB88-vdW": 0.73, "RPBE": 0.82}, {"member": "C54-TiSi₂(111)", "rev-vdW-DF2": 0.57, "r²SCAN+rVV10": 0.61, "optB88-vdW": 0.61, "RPBE": 0.56}, {"member": "C54-TiSi₂(131)", "rev-vdW-DF2": 0.79, "r²SCAN+rVV10": 0.88, "optB88-vdW": 0.83, "RPBE": 0.84}, {"member": "Co(0001)", "rev-vdW-DF2": 0.09, "r²SCAN+rVV10": 0.22, "optB88-vdW": 0.13, "RPBE": 0.05}, {"member": "CoSi(100)", "rev-vdW-DF2": 0.67, "r²SCAN+rVV10": 0.76, "optB88-vdW": 0.69, "RPBE": 0.9}, {"member": "CoSi₂(110)", "rev-vdW-DF2": 1.38, "r²SCAN+rVV10": 1.43, "optB88-vdW": 1.43, "RPBE": 1.38}, {"member": "CoSi₂(111)", "rev-vdW-DF2": 1.37, "r²SCAN+rVV10": 1.35, "optB88-vdW": 1.42, "RPBE": 1.36}, {"member": "CsCl-type RuSi(110)", "rev-vdW-DF2": 0.17, "r²SCAN+rVV10": 0.22, "optB88-vdW": 0.2, "RPBE": 0.24}, {"member": "HfSi(210)", "rev-vdW-DF2": 1.11, "r²SCAN+rVV10": 1.22, "optB88-vdW": 1.13, "RPBE": 1.15}, {"member": "Ir(100)", "rev-vdW-DF2": 0.17, "r²SCAN+rVV10": 0.1, "optB88-vdW": 0.24, "RPBE": 0.29}, {"member": "Ir(111)", "note": "The saddle's mode hardly changes the reacting C–H distance, so it's mainly another motion, such as a turn, a slide or an approach to the slab.", "rev-vdW-DF2": 0.11, "r²SCAN+rVV10": 0.13, "optB88-vdW": 0.09, "RPBE": 0.06}, {"member": "Ir(211)", "rev-vdW-DF2": 0.32, "r²SCAN+rVV10": 0.25, "optB88-vdW": 0.39, "RPBE": 0.35}, {"member": "IrAl(110)", "rev-vdW-DF2": 0.59, "r²SCAN+rVV10": 0.62, "optB88-vdW": 0.61, "RPBE": 0.59}, {"member": "Mo(110)", "rev-vdW-DF2": 0.29, "r²SCAN+rVV10": 0.28, "optB88-vdW": 0.28, "RPBE": 0.17}, {"member": "Mo₃Si(110)", "rev-vdW-DF2": 0.38, "r²SCAN+rVV10": 0.46, "optB88-vdW": 0.42, "RPBE": 0.48}, {"member": "NbSi₂(10-12)", "rev-vdW-DF2": 0.49, "r²SCAN+rVV10": 0.58, "optB88-vdW": 0.54, "RPBE": 0.63}, {"member": "Ni(111)", "rev-vdW-DF2": 0.16, "r²SCAN+rVV10": 0.24, "optB88-vdW": 0.2, "RPBE": 0.1}, {"member": "NiAl(110)", "rev-vdW-DF2": 0.35, "r²SCAN+rVV10": 0.32, "optB88-vdW": 0.41, "RPBE": 0.31}, {"member": "NiSi(010)", "rev-vdW-DF2": 0.85, "r²SCAN+rVV10": 0.91, "optB88-vdW": 0.92, "RPBE": 0.86}, {"member": "NiSi(111)", "rev-vdW-DF2": 1.14, "r²SCAN+rVV10": 1.19, "optB88-vdW": 1.14, "RPBE": 1.22}, {"member": "Ni₂Al₃(10-11)", "rev-vdW-DF2": 1.33, "r²SCAN+rVV10": 1.27, "optB88-vdW": 1.37, "RPBE": 1.52}, {"member": "Pt(111)", "rev-vdW-DF2": 0.18, "r²SCAN+rVV10": 0.1, "optB88-vdW": 0.26, "RPBE": 0.28}, {"member": "Rh(100)", "rev-vdW-DF2": 0.03, "r²SCAN+rVV10": 0.03, "optB88-vdW": 0.07, "RPBE": 0.08}, {"member": "Rh(111)", "rev-vdW-DF2": 0.03, "r²SCAN+rVV10": 0.02, "optB88-vdW": 0.05, "RPBE": 0.02}, {"member": "Rh(211)", "rev-vdW-DF2": 0.2, "r²SCAN+rVV10": 0.15, "optB88-vdW": 0.32, "RPBE": 0.28}, {"member": "RhAl(110)", "rev-vdW-DF2": 0.58, "r²SCAN+rVV10": 0.62, "optB88-vdW": 0.61, "RPBE": 0.62}, {"member": "Ru(0001)", "rev-vdW-DF2": 0.02, "r²SCAN+rVV10": 0.01, "optB88-vdW": 0.04, "RPBE": 0.06}, {"member": "Ru(10-11)", "rev-vdW-DF2": 0.17, "r²SCAN+rVV10": 0.16, "optB88-vdW": 0.22, "RPBE": 0.36}, {"member": "Ru(10-15)", "rev-vdW-DF2": 0.08, "r²SCAN+rVV10": 0.09, "optB88-vdW": 0.16, "RPBE": 0.07}, {"member": "RuAl(100)", "rev-vdW-DF2": 1.43, "r²SCAN+rVV10": 1.38, "optB88-vdW": 1.51, "RPBE": 1.72}, {"member": "RuAl(110)", "note": "In DFT a rough band between a minimum of the reactants and one of the products showed no saddle above both, so the top is the highest minimum on it.", "rev-vdW-DF2": 0.21, "r²SCAN+rVV10": 0.23, "optB88-vdW": 0.19, "RPBE": 0.29}, {"member": "ScSi(010)", "rev-vdW-DF2": 0.85, "r²SCAN+rVV10": 0.93, "optB88-vdW": 0.86, "RPBE": 0.98}, {"member": "TiN(100)", "rev-vdW-DF2": 1.1, "r²SCAN+rVV10": 1.16, "optB88-vdW": 1.19, "RPBE": 1.12}, {"member": "TiSi(210)", "rev-vdW-DF2": 0.9, "r²SCAN+rVV10": 0.99, "optB88-vdW": 0.95, "RPBE": 0.95}, {"member": "W(110)", "rev-vdW-DF2": 0.25, "r²SCAN+rVV10": 0.22, "optB88-vdW": 0.23, "RPBE": 0.1}, {"member": "ZrSi₂(021)", "rev-vdW-DF2": 0.75, "r²SCAN+rVV10": 0.86, "optB88-vdW": 0.83, "RPBE": 0.83}, {"member": "hexagonal MoSi₂(10-11)", "rev-vdW-DF2": 0.78, "r²SCAN+rVV10": 0.9, "optB88-vdW": 0.82, "RPBE": 1.07}, {"member": "tetragonal MoSi₂(110)", "rev-vdW-DF2": 0.24, "r²SCAN+rVV10": 0.29, "optB88-vdW": 0.24, "RPBE": 0.3}, {"member": "tetragonal WSi₂(112)", "rev-vdW-DF2": 0.71, "r²SCAN+rVV10": 0.81, "optB88-vdW": 0.75, "RPBE": 0.8}, {"member": "γ-TiAl(110)", "rev-vdW-DF2": 0.42, "r²SCAN+rVV10": 0.43, "optB88-vdW": 0.44, "RPBE": 0.47}, {"member": "η₂-CuAl(001)", "rev-vdW-DF2": 1.63, "r²SCAN+rVV10": 1.49, "optB88-vdW": 1.73, "RPBE": 1.83}, {"member": "θ-CuAl₂(001)", "note": "The top moves distant atoms of the slab by up to 0.41 Å, so its energy may include a change of the face itself.", "rev-vdW-DF2": 1.36, "r²SCAN+rVV10": 1.58, "optB88-vdW": 1.35, "RPBE": 1.44}, {"member": "θ-CuAl₂(101)", "rev-vdW-DF2": 1.14, "r²SCAN+rVV10": 1.08, "optB88-vdW": 1.19, "RPBE": 1.22}], "agreement": {"margin": 0.05, "all methods but RPBE": {"on_each_member's_sign": {"agree": 42, "disagree": 0, "too_close_to_tell": 3}, "on_each_pair's_order": {"agree": 858, "disagree": 19, "too_close_to_tell": 113}}, "all methods": {"on_each_member's_sign": {"agree": 41, "disagree": 0, "too_close_to_tell": 4}, "on_each_pair's_order": {"agree": 827, "disagree": 48, "too_close_to_tell": 115}}, "r²SCAN+rVV10 against rev-vdW-DF2": {"on_each_member's_sign": {"agree": 42, "disagree": 0, "too_close_to_tell": 3}, "on_each_pair's_order": {"agree": 881, "disagree": 7, "too_close_to_tell": 102}, "mean_difference": 0.032, "mean_absolute_difference_as_percent_of_the_mean_size": 10.2, "mean_absolute_difference_in_changes_between_members_as_percent_of_their_mean_size": 15.1}, "optB88-vdW against rev-vdW-DF2": {"on_each_member's_sign": {"agree": 42, "disagree": 0, "too_close_to_tell": 3}, "on_each_pair's_order": {"agree": 895, "disagree": 0, "too_close_to_tell": 95}, "mean_difference": 0.0398, "mean_absolute_difference_as_percent_of_the_mean_size": 7.1, "mean_absolute_difference_in_changes_between_members_as_percent_of_their_mean_size": 7.2}, "RPBE against rev-vdW-DF2": {"on_each_member's_sign": {"agree": 41, "disagree": 0, "too_close_to_tell": 4}, "on_each_pair's_order": {"agree": 864, "disagree": 18, "too_close_to_tell": 108}, "mean_difference": 0.0647, "mean_absolute_difference_as_percent_of_the_mean_size": 14.1, "mean_absolute_difference_in_changes_between_members_as_percent_of_their_mean_size": 19.5}}}]}